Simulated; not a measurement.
{"formula": "Co2B2O5", "space_group": "P-1", "property": "surface energy and band edges", "of": {"face": "(1 0 -1)", "termination": "O, with Co at 0.31 Å beneath it as cut"}, "method": {"name": "r²SCAN+U (U = 2.3 eV on Co) on a slab, with HSE06 for the band edges that are marked so", "program": "dft", "known_error": "Magnets with a gap are untested, and on ten faces of other crystals ionisation energies were on average 0.8 eV too low in r²SCAN and 0.4 eV off in HSE06, and up to 1.7 and 1.1 too low. No slab in those tests had a U."}, "notes": ["The slab was started in the crystal's magnetic order, and no other was tried at the face.", "The band edges are the crystal's own, and leave out the face's states in the gap.", "The moments are sizes, for each element's outermost atoms, however deep those lie. Each is within a sphere whose radius is about 0.4 of its atom's shortest bond, so a change in that bond at the face changes the value by that alone.", "The cut breaks 13.7 Co–O (2.04 to 2.27 Å) bonds per nm², for the two new faces together.", "The slab is bare and stoichiometric. A learned potential (PET-OMat) chose its cut and starting positions, from which r²SCAN+U relaxed it, with its middle held. A reconstruction may have been missed.", "The remaining notes are on the crystal's structure and ground state.", "In our tests on oxides, the gap in r²SCAN with a U missed measured ones by 0.5 eV on average, and was about as often too wide as too narrow.", "r²SCAN+U can choose the wrong magnetic order, or give one to a crystal that really has none."], "caution": "Some of these results are doubtful; see the notes after them.", "structure": {"cell": {"a": 3.173, "b": 6.168, "c": 9.256, "alpha": 104.41, "beta": 90.57, "gamma": 92.02}, "sites": [["Co", "2i", 0.2284, 0.2175, 0.3593], ["Co", "2i", 0.2633, 0.6278, 0.8996], ["B", "2i", 0.1652, 0.1176, 0.8296], ["B", "2i", 0.1994, 0.6823, 0.354], ["O", "2i", 0.0617, 0.8618, 0.2992], ["O", "2i", 0.2416, 0.4783, 0.2558], ["O", "2i", 0.238, 0.3011, 0.945], ["O", "2i", 0.271, 0.7209, 0.5017], ["O", "2i", 0.2834, 0.9057, 0.8173]], "relaxed_in": "r²SCAN+U (U = 2.3 eV on Co)", "starting_structure": "a measured one from the Crystallography Open Database", "slab": {"atoms": 216, "thickness_A": 18.0, "surface_cell": {"a": 10.17, "b": 12.34, "gamma": 111.7}}}, "values": {"surface_energy_J_per_m2": 0.69, "ionisation_energy_eV": 6.08, "electron_affinity_eV": 2.72, "ionisation_energy_hse06_eV": 6.6, "electron_affinity_hse06_eV": 2.07, "gap_at_face_eV": 2.69, "filled_surface_states_above_valence_top_eV": 0.34, "empty_surface_states_below_conduction_bottom_eV": 0.33, "tensile_surface_stress_averaged_over_directions_N_per_m": 0.7, "outer_atoms_move_out_from_slab_middle_A": {"O": -0.26}, "moment_within_spheres_of_topmost_atoms_μB": {"Co": 2.51}, "their_moment_within_spheres_in_the_crystal_μB": {"Co": 2.62}}, "ground_state": {"method": "r²SCAN+U", "program": "dft", "energy_above_hull_meV_per_atom": 24, "magnetic_order": "antiferromagnetic"}, "notes_on_the_results": {"notes": ["In HSE06 the crystal and the slab may have their open shells in different states, so its band edges are less sure.", "In the slab's middle, the orbitals that have a U started from the crystal's own filling. Near its faces they went on from a thinner slab's, which had started from that too. The free atoms were slightly shaken. Some or all of the outer Co ions ended in another filling than the crystal's. The outer ions' other fillings weren't searched, and one may lie lower.", "Another cut of this face gives 0.68 J/m²."]}, "run_times": {"this_property": ["The learned potential PET-OMat, first guess at the structure, which DFT may not use (36 atoms): 12 s on 4 vCPUs (AMD EPYC).", "The learned potential PET-OMat, screening and relaxations of candidate slabs, 5 runs: from 10 s (at most 96 atoms) to 17 min (at most 200 atoms, 9 faces) on 16 vCPUs (AMD EPYC), summing to 29 min.", "r²SCAN+U relaxation in a fixed cell, 11 runs (spin-polarised): from 75 s (36 atoms, 12 k-points, cell with vacuum, 6 steps) to 93 min (216 atoms, 4 k-points, cell with vacuum, 11 steps) on 16 vCPUs (Intel Xeon), summing to 4.1 h.", "r²SCAN+U single point, 15 runs (spin-polarised): from 22 s (36 atoms, 40 k-points) to 10 min (216 atoms, 4 k-points, cell with vacuum) on 16 vCPUs (Intel Xeon), summing to 52 min.", "r²SCAN+U single point with band energies, 6 runs (spin-polarised): from 17 s (36 atoms, 20 k-points, bands at 1 k-point) to 25 min (216 atoms, 4 k-points, bands at 14 k-points, cell with vacuum) on 16 vCPUs (Intel Xeon), summing to 67 min.", "HSE06 single point with band energies (36 atoms, 20 k-points, bands at 2 k-points, spin-polarised): 2.9 min on 16 vCPUs (Intel Xeon).", "HSE06 single point, 3 runs (144 atoms, 2 k-points, spin-polarised, cell with vacuum): 4.4 to 15 h each on 32 vCPUs, summing to 26 h.", "HSE06 single point (36 atoms, 8 k-points, spin-polarised, cell with vacuum): 38 min on 16 vCPUs (Intel Xeon).", "HSE06 single point, with its SCF unconverged, 2 runs (144 atoms, 2 k-points, spin-polarised, cell with vacuum): 78 to 87 min each on 32 vCPUs (Intel Xeon).", "Together these used 1045 vCPU-hours.", "These runs were for 4 cuts of its faces together."]}}